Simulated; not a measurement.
{"material": "amorphous Al₀.₆P₀.₄O₁.₉ on GaN", "family": "amorphous insulators on GaN and silicon carbide", "design": {"channel": "GaN", "host": "Al", "guest": "P", "share": 0.4, "nitrogen": 0}, "what": "one cell of amorphous Al₀.₆P₀.₄O₁.₉", "formula": "Al24O76P16", "method": "Quenched from the melt with the learned potential PET-MAD, which also gave the vibrations, and relaxed with its cell in r²SCAN (our DFT code). The gap with vibrations is from one snapshot, so its difference from the gap at rest is noisy. A gap is at Γ. It passes over one filled level for every 20 anions, and up to as many empty ones that are spread over fewer than ten atoms. The optical permittivity is from r²SCAN in VASP.", "check_against_measurements": {"summary": "Barriers for holes were compared with 18 photoemission values from three groups, mostly of simple oxides on GaN. A change of insulator within one group's values was 0.63 eV off, against 1.03 eV for predicting no change, but among the metal oxides alone it was hardly better than predicting no change. Barriers for electrons failed the same check (1.6 eV off, no better than no change), and oxynitrides, the interface's own dipole and the other properties are unchecked.", "properties": {"barrier for holes": {"bar": "missed, with an error in a change of 0.63 eV, where 0.5 was allowed and predicting no change gives 1.03", "least_change_taken_as_resolved": "0.65 eV"}}, "failed": {"barrier for electrons": "an error in a change of 1.63 eV, against a bar of 0.50 and 1.60 for predicting no change"}}, "known_limit": "Against 12 measured cases on GaN and SiC, ten of this method's conduction edges were within about 0.8 eV, as often high as low. MgO's was about 3 eV too low, and that of an oxide of Al and Ti 1.5 eV too high. So a change in the barrier for electrons between insulators was no better than predicting none.", "caveats": ["By our own rule, a cell is partly crystallised if its cations' strongest Bragg peak is over half a perfect crystal's. Glassy ones have 0.15 to 0.4 of it, and some lie between.", "The hybrid's gaps of these glasses can miss those of real films by about 2 eV either way. Silica's is 9.9 eV against a measured 8.9 (Afanas'ev and Stesmans, 2000), and MgO's barriers on GaN are 2.3 eV for holes and 0.1 for electrons, against a measured 1.2 and 2.8 (Supardan and colleagues, 2019)."], "quench_ps": 14.1, "partly_crystallised": false, "density_g_cm3": 2.246, "optical_permittivity_zz": 2.156, "gap_ev": {"r2scan": 4.956, "hse06": 6.023, "dielectric_dependent_pbe0": 8.972, "dielectric_dependent_pbe0_with_vibrations": 8.398}, "cations": {"Al": {"anions_around": 4.167, "median_bond_angstrom": 1.762}, "P": {"anions_around": 4.0, "median_bond_angstrom": 1.531}}, "largest_force_left_ev_angstrom": 0.038, "structure_from_learned_potential": {"lattice_angstrom": [[12.006, 0.0, 0.0], [0.0, 12.006, 0.0], [0.0, 0.0, 12.006]], "sites_fractional": [["O", 0.0633, 0.5146, 0.2377], ["O", 0.004, 0.6757, 0.0196], ["O", 0.0461, 0.286, 0.6526], ["O", 0.3968, 0.2711, 0.4095], ["Al", 0.2999, 0.5503, 0.403], ["O", 0.3893, 0.084, 0.586], ["O", 0.3244, 0.0602, 0.7836], ["Al", 0.1287, 0.4069, 0.3069], ["P", 0.0315, 0.222, 0.1653], ["Al", 0.7717, 0.9529, 0.1541], ["O", 0.3189, 0.1572, 0.9738], ["Al", 0.5705, 0.6716, 0.7076], ["P", 0.9883, 0.9789, 0.246], ["O", 0.702, 0.6514, 0.9889], ["Al", 0.6199, 0.9371, 0.6446], ["O", 0.8584, 0.5172, 0.2227], ["Al", 0.0979, 0.6252, 0.7165], ["P", 0.5236, 0.6694, 0.3238], ["Al", 0.086, 0.2593, 0.5173], ["Al", 0.8464, 0.6475, 0.6262], ["O", 0.8939, 0.6374, 0.8485], ["O", 0.2415, 0.9785, 0.9577], ["O", 0.0908, 0.1878, 0.0572], ["O", 0.9056, 0.3213, 0.7925], ["P", 0.9973, 0.8497, 0.6547], ["P", 0.9842, 0.5901, 0.9266], ["O", 0.9491, 0.5783, 0.3996], ["O", 0.6307, 0.4471, 0.4377], ["O", 0.5172, 0.7949, 0.3079], ["O", 0.4305, 0.0034, 0.1997], ["O", 0.3011, 0.2846, 0.5944], ["Al", 0.8475, 0.2234, 0.4582], ["O", 0.8325, 0.3128, 0.352], ["O", 0.845, 0.2904, 0.5918], ["O", 0.6557, 0.8757, 0.9103], ["O", 0.8655, 0.9557, 0.2687], ["P", 0.4079, 0.3245, 0.6475], ["P", 0.7744, 0.1349, 0.9794], ["O", 0.3867, 0.4327, 0.7171], ["O", 0.5236, 0.0339, 0.7327], ["O", 0.5832, 0.554, 0.6122], ["O", 0.6042, 0.1971, 0.4178], ["O", 0.0452, 0.9368, 0.5733], ["O", 0.5599, 0.6138, 0.8523], ["O", 0.2289, 0.0463, 0.1827], ["Al", 0.6692, 0.8011, 0.0291], ["O", 0.6988, 0.3842, 0.1566], ["O", 0.8069, 0.2562, 0.9818], ["O", 0.9368, 0.3007, 0.1492], ["O", 0.6333, 0.0155, 0.3187], ["O", 0.3563, 0.2023, 0.2021], ["O", 0.0261, 0.9058, 0.1487], ["P", 0.9561, 0.579, 0.2726], ["Al", 0.8554, 0.0199, 0.7743], ["O", 0.8588, 0.0648, 0.9128], ["O", 0.9164, 0.1311, 0.7019], ["P", 0.6464, 0.5532, 0.5042], ["O", 0.903, 0.7823, 0.5995], ["O", 0.3658, 0.5158, 0.5307], ["O", 0.1764, 0.1425, 0.4988], ["O", 0.7762, 0.0869, 0.0985], ["Al", 0.5867, 0.466, 0.1755], ["Al", 0.822, 0.3725, 0.224], ["O", 0.5872, 0.605, 0.2361], ["Al", 0.95, 0.7759, 0.1106], ["O", 0.5017, 0.3886, 0.2721], ["O", 0.9886, 0.1082, 0.2152], ["O", 0.8192, 0.8321, 0.0784], ["O", 0.5102, 0.3316, 0.577], ["O", 0.0851, 0.3896, 0.4489], ["O", 0.2734, 0.4322, 0.3067], ["O", 0.1164, 0.2717, 0.2479], ["O", 0.4385, 0.2272, 0.7379], ["O", 0.6378, 0.8951, 0.1433], ["Al", 0.2033, 0.0954, 0.0484], ["Al", 0.5384, 0.329, 0.4235], ["Al", 0.321, 0.1668, 0.4818], ["P", 0.5692, 0.6218, 0.9802], ["O", 0.9825, 0.1652, 0.4648], ["O", 0.537, 0.5148, 0.0401], ["Al", 0.3726, 0.3256, 0.2779], ["P", 0.3439, 0.0444, 0.9174], ["O", 0.4119, 0.6436, 0.6965], ["Al", 0.543, 0.9242, 0.2465], ["O", 0.5267, 0.7278, 0.0341], ["Al", 0.8435, 0.379, 0.911], ["O", 0.222, 0.5588, 0.6752], ["O", 0.3295, 0.0688, 0.3666], ["O", 0.5922, 0.6556, 0.4352], ["Al", 0.6055, 0.9989, 0.8665], ["P", 0.4197, 0.1007, 0.7051], ["O", 0.7185, 0.9916, 0.7366], ["Al", 0.0518, 0.5359, 0.4921], ["O", 0.7768, 0.0944, 0.451], ["O", 0.0602, 0.9693, 0.3489], ["O", 0.9898, 0.5747, 0.6238], ["O", 0.459, 0.9997, 0.9314], ["O", 0.7366, 0.4589, 0.8689], ["O", 0.9485, 0.4748, 0.9687], ["O", 0.7682, 0.5839, 0.5173], ["P", 0.3462, 0.5481, 0.6527], ["O", 0.57, 0.8074, 0.6587], ["O", 0.6581, 0.1213, 0.9276], ["O", 0.405, 0.6266, 0.3378], ["Al", 0.0646, 0.0431, 0.4761], ["P", 0.3379, 0.0803, 0.2412], ["Al", 0.7497, 0.5978, 0.8522], ["O", 0.7319, 0.66, 0.7215], ["O", 0.9504, 0.9105, 0.7562], ["O", 0.1723, 0.5952, 0.4426], ["P", 0.9251, 0.2576, 0.687], ["O", 0.0901, 0.5835, 0.8553], ["O", 0.9591, 0.7003, 0.2347], ["O", 0.6018, 0.0091, 0.5196], ["O", 0.0904, 0.7703, 0.6929], ["P", 0.6532, 0.0803, 0.4274]]}, "structure_after_r2scan": {"lattice_angstrom": [[12.241, -0.11, 0.395], [-0.11, 11.426, 0.015], [0.395, 0.015, 12.486]], "sites_fractional": [["O", 0.084, 0.5194, 0.2435], ["O", 0.0156, 0.6756, 0.0091], ["O", 0.044, 0.2676, 0.6491], ["O", 0.3965, 0.2405, 0.4096], ["Al", 0.2992, 0.5564, 0.4168], ["O", 0.3514, 0.0593, 0.5784], ["O", 0.3221, 0.0238, 0.7766], ["Al", 0.1391, 0.406, 0.3122], ["P", 0.0494, 0.2235, 0.1595], ["Al", 0.7935, 0.9481, 0.1553], ["O", 0.3301, 0.1372, 0.9556], ["Al", 0.5637, 0.6704, 0.7298], ["P", 0.996, 0.9779, 0.2419], ["O", 0.7059, 0.6402, 0.9967], ["Al", 0.6028, 0.954, 0.6627], ["O", 0.8857, 0.5283, 0.2107], ["Al", 0.0784, 0.6333, 0.7035], ["P", 0.5268, 0.6696, 0.337], ["Al", 0.1084, 0.2605, 0.5208], ["Al", 0.833, 0.646, 0.6209], ["O", 0.8883, 0.6589, 0.8598], ["O", 0.2575, 0.9454, 0.9553], ["O", 0.1125, 0.1703, 0.0613], ["O", 0.9007, 0.3319, 0.7764], ["P", 0.9742, 0.8586, 0.6428], ["P", 0.9778, 0.597, 0.9186], ["O", 0.9533, 0.5869, 0.3911], ["O", 0.6201, 0.4401, 0.458], ["O", 0.5237, 0.801, 0.3217], ["O", 0.4618, 0.0036, 0.185], ["O", 0.2498, 0.313, 0.5705], ["Al", 0.8675, 0.242, 0.449], ["O", 0.8631, 0.3264, 0.3396], ["O", 0.8622, 0.3187, 0.5766], ["O", 0.6812, 0.8688, 0.9328], ["O", 0.8751, 0.9487, 0.2663], ["P", 0.3496, 0.331, 0.6325], ["P", 0.7775, 0.1351, 0.9867], ["O", 0.3354, 0.4368, 0.7108], ["O", 0.5084, 0.0746, 0.6947], ["O", 0.5766, 0.5579, 0.626], ["O", 0.599, 0.1927, 0.4612], ["O", 0.0283, 0.9476, 0.5641], ["O", 0.5575, 0.6157, 0.8765], ["O", 0.2585, 0.0205, 0.1651], ["Al", 0.6869, 0.792, 0.0479], ["O", 0.7143, 0.386, 0.1726], ["O", 0.8061, 0.264, 0.9836], ["O", 0.9585, 0.3027, 0.1352], ["O", 0.6319, 0.0271, 0.3351], ["O", 0.3629, 0.1965, 0.206], ["O", 0.0368, 0.9165, 0.138], ["P", 0.9766, 0.5863, 0.2692], ["Al", 0.8298, 0.0303, 0.7716], ["O", 0.8513, 0.0712, 0.9025], ["O", 0.8747, 0.1404, 0.6839], ["P", 0.6348, 0.5542, 0.5165], ["O", 0.8889, 0.7853, 0.5862], ["O", 0.3642, 0.5501, 0.5407], ["O", 0.1797, 0.1294, 0.4732], ["O", 0.8023, 0.0861, 0.0973], ["Al", 0.5977, 0.4604, 0.1926], ["Al", 0.843, 0.3779, 0.2149], ["O", 0.5985, 0.6044, 0.2546], ["Al", 0.9677, 0.7748, 0.1053], ["O", 0.5092, 0.3794, 0.2905], ["O", 0.9976, 0.1143, 0.2231], ["O", 0.8361, 0.8212, 0.0831], ["O", 0.4592, 0.3379, 0.5731], ["O", 0.0823, 0.3906, 0.4464], ["O", 0.2815, 0.4259, 0.3275], ["O", 0.1309, 0.2781, 0.2341], ["O", 0.3563, 0.2234, 0.7152], ["O", 0.6613, 0.8908, 0.1604], ["Al", 0.2197, 0.0712, 0.0422], ["Al", 0.5269, 0.3199, 0.438], ["Al", 0.3198, 0.1189, 0.4543], ["P", 0.5749, 0.6157, 0.9983], ["O", 0.9931, 0.1737, 0.4615], ["O", 0.5451, 0.5041, 0.0624], ["Al", 0.3791, 0.317, 0.2907], ["P", 0.3519, 0.0183, 0.901], ["O", 0.4081, 0.6429, 0.722], ["Al", 0.561, 0.9305, 0.2549], ["O", 0.5402, 0.726, 0.0583], ["Al", 0.8399, 0.3814, 0.8981], ["O", 0.2149, 0.6035, 0.6719], ["O", 0.3376, 0.0266, 0.3438], ["O", 0.5793, 0.6554, 0.449], ["Al", 0.6163, 0.987, 0.8927], ["P", 0.3897, 0.0939, 0.6859], ["O", 0.6882, 0.0075, 0.7615], ["Al", 0.0444, 0.5407, 0.4844], ["O", 0.7844, 0.1133, 0.4396], ["O", 0.0621, 0.9594, 0.3385], ["O", 0.9776, 0.5755, 0.6148], ["O", 0.4682, 0.9786, 0.9014], ["O", 0.7347, 0.4603, 0.8613], ["O", 0.9374, 0.4766, 0.9592], ["O", 0.7554, 0.5889, 0.5182], ["P", 0.3331, 0.5693, 0.6601], ["O", 0.56, 0.8169, 0.6953], ["O", 0.6566, 0.1126, 0.965], ["O", 0.4095, 0.6234, 0.3427], ["Al", 0.0595, 0.0417, 0.4584], ["P", 0.3565, 0.0627, 0.2254], ["Al", 0.7502, 0.607, 0.8555], ["O", 0.729, 0.6611, 0.7272], ["O", 0.9173, 0.9176, 0.7393], ["O", 0.1705, 0.6026, 0.4475], ["P", 0.9187, 0.2662, 0.6725], ["O", 0.0738, 0.5834, 0.8352], ["O", 0.9905, 0.7125, 0.2292], ["O", 0.6373, 0.9894, 0.5292], ["O", 0.064, 0.7829, 0.6845], ["P", 0.6637, 0.0814, 0.4417]]}, "run_times": ["r²SCAN and HSE06 on the channel's crystal in our DFT code (4 atoms): 11 s on 16 vCPUs (Intel Xeon).", "melt, quench and vibrations of the glass with PET-MAD, 6 runs (116 atoms): 2,844 to 3,034 s each on 4 vCPUs (AMD EPYC).", "r²SCAN relaxation of the glass in our DFT code, with no result: 338 s on 16 vCPUs (AMD EPYC).", "r²SCAN relaxation of the glass in our DFT code, 5 runs (116 atoms): 113 to 223 s each on 16 vCPUs (AMD EPYC).", "levels of the glass in our DFT code, once with HSE06 and twice with dielectric-dependent PBE0, 5 runs (116 atoms): 289 to 526 s each on 16 vCPUs (AMD EPYC, Intel Xeon).", "melt and quench of the insulator on the channel with PET-MAD, 10 runs (299 atoms): 737 to 2,264 s each on 16 vCPUs (AMD EPYC, Intel Xeon).", "r²SCAN relaxation of the stack in our DFT code, 10 runs (389 atoms): 384 to 886 s each on 16 vCPUs (AMD EPYC, Intel Xeon)."]}